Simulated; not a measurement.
{"property": "charge levels of a point defect", "host": "bulk 2H-WSe₂", "formula": "WSe2", "space_group": "P6_3/mmc", "defect": "a vacancy of Se", "symbol": "v_Se", "method": "The defects' values and the gaps are calculated by DFT, and not measured. The main ones are the hybrid HSE06's, with r²SCAN's beside them where those were obtained. The program is the DFT code, a plane-wave PAW code, at 420 eV, with one mean-value k-point in each supercell. In every functional the cell is held at the measured lattice, and the host's sites and the distances between them are r²SCAN's. At each charge r²SCAN relaxed many starts in the small cell (sites, bonds made or broken, spins and random moves), and the best of those in the main cell. HSE06 then relaxed the best few at the charges that might be stable, with further starts where a carrier might settle on one atom. Charged cells have Kumagai and Oba's correction (Phys. Rev. B 89, 195205), by our own code, with the static permittivity. Band edges are the perfect crystal's in the same functional, a hybrid's from a coarse mesh plus r²SCAN's change to a fine one, and they aren't shifted to the measured gap. As a check of the size, r²SCAN's lowest structures were relaxed again in the large cell. There is no spin–orbit coupling, dispersion term or vibrational energy. Each run's spin is collinear and fixed. Open shells with no net spin were tried only on dangling bonds in a covalent crystal, or where some moments had turned over by themselves. Holes on separate anions were mostly tried only with parallel spins, so their net spin is undecided.", "known_error": "Against 60 measured levels of pairs, most of them in Si and none a deep one in an oxide, this method's HSE06 missed by 0.09 eV on average and by at most 0.42, so close levels or spins may be in the wrong order, and 14 of the 60 came out metastable or at or beyond a band's edge. Against 18 measured binding energies HSE06 missed by 0.21 eV on average and by at most 0.74, nearly always binding too strongly. Other functionals' values weren't checked against measurements. Levels in wide-gap oxides and nitrides are probably less sure, since they move with the share of exact exchange. The large cell moved about 95% of r²SCAN's levels and bindings by 0.09 eV or less, though it tends to move a layered host's further. Searching 61 defects again, with three times the random moves, found a lower state in HSE06 for 5 of them, by 0.2 to 0.5 eV, and at 7 of 183 stable charges.", "definitions": "Each charge has the lowest sites, shape and spin that were found for it, so a level may join states on unlike sites. Levels are thermodynamic. Stable charges, structures and unlabelled values are HSE06's. A level at or just beyond an edge is of a localised state, and may lie inside the real gap, above all where HSE06's is too narrow. Another functional's values are for the same charges, from its own valence band, and may lie outside its own gap. They're left out where no such state was obtained in it, or its lowest isn't counted. A state isn't counted if a carrier has over 30% of its weight spread on the far half of the atoms, so shallow, hydrogen-like levels are missing, and such a donor or acceptor shows as charged across the gap. Nor is one in which the host breaks down at an extreme charge, by joining its anions with more holes than the parts bring or by further atoms leaving their sites, though most that have a milder charge's shape do count, as do most pairs with v_O at +2. Such states weren't searched in full. A state's energy is its cell's less the perfect cell's, with its electrons exchanged at the valence band's top and no reservoir for its atoms. Its nearest atoms are in Å from its middle. An atom's moment is the spin in its share of the cell, which can be a neighbour's dangling bond's. A small v is a vacancy.", "notes_with_values_in_HSE06_unless_they_name_another_method": [], "band_gap_eV": {"HSE06": 1.45, "r2SCAN": 1.1}, "stable_charges_in_HSE06": [0, -1], "charge_transition_levels": [{"transition": "(0/-1)", "above_valence_band_eV": {"HSE06": 1.15, "r2SCAN": 0.97, "r2SCAN_in_the_large_cell": 0.95}, "below_conduction_band_in_HSE06_eV": 0.3}], "states": [{"method": "HSE06", "charge": 0, "stable_for_fermi_levels_eV": [0.0, 1.15], "net_spin_μB": 0, "structure": "A 3-fold site of Se is empty.", "energy_eV": {"HSE06": 5473.399}, "of_which_Kumagai_Oba_correction_eV": 0, "nearest_atoms": ["W 1.53 0.89 1.73", "W 0.00 -1.77 1.73", "W -1.54 0.89 1.73", "Se 3.17 0.00 0.04", "Se 1.58 2.75 0.04", "Se -1.59 -2.75 0.03", "Se 1.59 -2.76 0.03", "Se -3.18 0.00 0.03", "Se -1.60 2.76 0.03", "Se -0.01 0.00 3.47"]}, {"method": "HSE06", "charge": -1, "stable_for_fermi_levels_eV": [1.15, 1.45], "net_spin_μB": 1, "structure": "A 3-fold site of Se is empty. Its largest moments, in μB, are 0.50 on W, 0.48 on W and -0.10 on W.", "energy_eV": {"HSE06": 5474.551}, "of_which_Kumagai_Oba_correction_eV": 0.259, "nearest_atoms": ["W 0.00 1.73 -1.70", "W -1.60 -0.85 -1.75", "W 1.62 -0.86 -1.75", "Se -1.60 -2.73 -0.05", "Se 1.60 2.73 -0.02", "Se -1.59 2.74 -0.03", "Se 1.61 -2.74 -0.05", "Se -3.20 0.01 -0.02", "Se 3.21 0.01 -0.02", "Se 0.01 -0.03 -3.46"]}, {"method": "HSE06", "charge": -2, "stable_for_fermi_levels_eV": null, "net_spin_μB": 0, "structure": "A 3-fold site of Se is empty.", "energy_eV": {"HSE06": 5476.322}, "of_which_Kumagai_Oba_correction_eV": 0.795}], "search": {"charges_tried": [-4, -3, -2, -1, 0, 1, 2], "r2SCAN_relaxations_in_the_small_cell": 310, "r2SCAN_relaxations_in_the_main_cell": 9, "HSE06_relaxations": 3}, "host_crystal": {"lattice": "measured (Schutte et al., Journal of Solid State Chemistry, 1987, doi:10.1016/0022-4596(87)90057-0), with the atoms relaxed in r²SCAN", "primitive_cell_Å": ["3.2820 0.0000 0.0000", "-1.6410 2.8423 0.0000", "0.0000 0.0000 12.9600"], "atoms_Å": ["W 0.0000 1.8949 3.2400", "W 1.6410 0.9474 9.7200", "Se 0.0000 1.8949 8.0526", "Se 1.6410 0.9474 4.9074", "Se 1.6410 0.9474 1.5726", "Se 0.0000 1.8949 11.3874"], "static_permittivity_in_r2SCAN_xx_yy_zz": [14.7, 14.7, 6.8], "supercells": {"small": {"atoms": 72, "nearest_image_Å": 11.4}, "main": {"atoms": 120, "nearest_image_Å": 13.1, "matrix": [[0, -4, 0], [1, 0, 1], [-5, -3, 0]], "k_point": [0.23, 0.27, 0.25]}, "large": {"atoms": 240, "nearest_image_Å": 18.3}}}, "run_times": ["search of many r²SCAN relaxations, four at a time, in the small cell, 7 runs (71 atoms): 1,259 to 3,945 s each on 16 vCPUs (AMD EPYC).", "r²SCAN relaxation, in the main cell, 10 runs: 88 to 291 s each on 8 vCPUs (AMD EPYC).", "HSE06 band edges, in the primitive cell (6 atoms): 15 s on 32 vCPUs (AMD EPYC).", "r²SCAN band edges, in the primitive cell, 2 runs (6 atoms): 6 to 10 s each on 32 vCPUs (AMD EPYC).", "HSE06 relaxation, in the main cell, 4 runs: 8 to 35 s each on one H100.", "r²SCAN relaxation, in the large cell, 4 runs: 6 to 14 s each on one H100."]}